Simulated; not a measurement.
{"material": "amorphous SiO₂/largely crystalline HfO₂ with an oxide layer of 75% Sm and 25% Ti", "family": "dipole layers between amorphous silica and largely crystalline hafnia", "design": {"dopant": "Ti", "codopant": "Sm", "share": 75}, "added_cations_1e14_per_cm2": {"Sm": 5.44, "Ti": 1.81}, "method": "Learned potentials made this structure. NEP89 quenched the two films, and PET-MAD relaxed them, and then, with every mass set to 25 u, melted the middle of the stack at 5000 K, held it at 3200 K for 4.5 ps, cooled it to 1400 K in 9 ps and then to 100 K, and relaxed it. r²SCAN in our DFT code at 500 eV (PAW, Γ point, dipole correction) then relaxed it for up to 12 steps, towards 0.12 eV/Å. Atoms tagged 0 stayed where the potentials put them, and those tagged 2 moved as one body. The undoped stacks' and crystalline oxides' values were calculated beforehand in our DFT code, with the same PAW files. A threshold shift is the vacuum step of a blank, which is the same stack with a layer of HfO₂, less this stack's. The learned potential is poor for open 4f shells, so it melted Y in place of Sm, and only the DFT relaxation tells the two apart. There Sm is trivalent, with its 4f electrons held in the core, so their levels are left out of the gap.", "check_against_measurements": "This method missed its check: for six elements, differences between mean shifts were 0.32 V off, where 0.25 was allowed and predicting no change gives 0.44. That supports a large change's direction, and not its size. The other quantities are unchecked. No measured shift was compared for Sm. Measured with Ti alone, in other stacks: about +0.25 V for 1 nm of its oxide (Maeng et al., Applied Physics Letters 96, 082905, 2010).", "limits": "There is no silicon channel, gate metal or fixed charge, and the layer was put at the interface by hand. The potentials have no explicit long-range electrostatics. PET-MAD's energies favour large dipoles more than r²SCAN's do, so it probably exaggerates differences between layers. The slab's free faces can set its gap. The melt's height is fixed by an assumed volume for each oxide, which the added thickness mostly repeats.", "note": "This is one small glass. Its step scatters from glass to glass by 0.6 to 1.2 V, depending on the layer, so only the mean of many is a prediction. A state's shares are as our DFT code divides it among the atoms, and another division would give other shares.", "caution": "Some of these results are doubtful; see the notes after them.", "zero_of_the_shifts": "The blank only adds HfO₂ to HfO₂, which should shift nothing, yet its vacuum step lies 0.26 ± 0.05 V from that of the stack with no layer, for an unknown cause. So the zero of these shifts is unsure by about that much, and those from the blank were mostly more negative than the measured ones.", "threshold_shift_of_all_cells_V": {"mean": -0.375, "standard_error": 0.073, "cells": 128, "mean_from_the_stack_with_no_layer": -0.11}, "r2SCAN": {"vacuum_step_hafnia_less_silica_eV": -1.167, "slab_gap_eV": 3.364, "highest_filled_state_shares": {"Si": 0.03, "O": 0.95, "Hf": 0.01, "Sm": 0.01, "Ti": 0.0}, "lowest_empty_state_shares": {"Si": 0.0, "O": 0.2, "Hf": 0.05, "Sm": 0.0, "Ti": 0.76}, "threshold_shift_V": -0.081, "largest_force_left_eV_per_angstrom": 0.099, "dopants": {"Sm": {"effective_coordination_number": 6.02, "oxygen_bond_angstrom": 2.357, "share_of_its_oxygens_on_Si": 0.3, "share_of_its_oxygens_on_Hf": 0.67}, "Ti": {"effective_coordination_number": 4.82, "oxygen_bond_angstrom": 1.924, "share_of_its_oxygens_on_Si": 0.0, "share_of_its_oxygens_on_Hf": 0.9}}, "Si_O_Si_bridges": 43, "oxygens_on_one_Si": 10, "O_O_bonds": 0}, "structure_from_the_learned_potentials": {"cell_angstrom": [10.5, 10.5, 29.0], "elements": "Si O O O O O O Si O Si O O Si O Si Si O O O O O O O Si O Si Si Si O Si O O Si O Si O O O Si Si O O O O O O Si Si O O O O O O Si Si O O O O O Si Si O O O O Si O Si O Si Hf O O Hf O O Hf Hf Hf O O Hf O O Hf O O O O O O Hf Hf O O Hf O O O O O O O O Hf O O Hf O O Hf Hf O O Hf O O O O O O Hf O Hf O O O Hf O O O Hf Hf Hf Hf O O O O O Hf Hf O O O O Sm O O O Sm Ti Sm O O Sm Ti Sm O O O O Sm", "tags": "111010101010111010011001010101100011111010010110000111001101001101000001211112221112221121212212111211121112221221221211222121111212212121212222111111111111111111111", "positions_angstrom": [[7.176, 7.113, 11.32], [10.103, 3.313, 11.875], [9.88, 9.792, 11.585], [4.388, 4.452, 6.092], [2.471, 10.09, 11.49], [7.135, 4.186, 6.024], [1.955, 2.08, 12.257], [8.097, 5.47, 6.4], [5.853, 3.065, 11.724], [2.338, 1.19, 5.836], [6.277, 1.238, 9.839], [5.652, 2.505, 7.469], [5.094, 7.936, 9.7], [7.43, 5.832, 10.371], [6.099, 3.442, 13.303], [0.326, 8.301, 8.461], [5.413, 10.388, 15.491], [5.387, 7.601, 8.069], [7.51, 8.94, 7.003], [8.09, 1.77, 11.717], [10.282, 5.632, 13.664], [2.685, 3.723, 7.804], [7.8, 0.941, 7.593], [8.908, 2.782, 12.785], [9.202, 10.196, 5.447], [6.942, 2.388, 10.735], [0.176, 9.542, 5.779], [1.048, 5.969, 12.702], [9.549, 5.746, 5.699], [1.168, 3.218, 11.385], [8.668, 7.569, 11.884], [5.148, 8.707, 5.807], [6.307, 1.23, 8.241], [0.181, 9.492, 7.393], [2.786, 10.028, 9.897], [4.529, 6.859, 10.764], [9.75, 8.037, 9.611], [0.716, 7.31, 11.783], [7.394, 4.881, 9.102], [5.132, 10.328, 6.064], [6.615, 6.72, 12.779], [1.743, 5.409, 5.864], [5.978, 4.854, 8.306], [2.245, 6.29, 13.753], [0.517, 6.892, 7.671], [3.021, 1.137, 9.481], [2.396, 0.557, 12.778], [0.481, 6.482, 6.097], [0.49, 7.967, 5.311], [2.345, 2.781, 5.378], [3.814, 0.568, 5.518], [4.184, 9.27, 9.697], [1.633, 9.007, 9.269], [1.438, 3.305, 15.225], [2.765, 4.144, 6.234], [6.256, 7.944, 6.739], [7.668, 3.397, 9.706], [5.843, 2.128, 14.281], [8.501, 5.274, 7.975], [3.95, 0.718, 13.403], [6.557, 0.323, 5.401], [7.849, 10.387, 6.332], [5.47, 0.513, 14.006], [6.574, 8.305, 10.402], [1.267, 0.123, 5.206], [1.285, 2.932, 9.767], [5.297, 0.058, 7.689], [2.272, 2.344, 8.549], [1.971, 1.234, 7.42], [5.749, 4.013, 6.915], [7.004, 6.656, 6.12], [10.011, 8.236, 11.204], [9.932, 2.252, 23.358], [4.617, 0.455, 19.559], [9.509, 5.093, 17.114], [3.183, 4.209, 18.506], [6.691, 7.537, 20.102], [3.534, 4.001, 23.785], [2.092, 7.499, 22.263], [4.683, 5.749, 23.351], [2.979, 0.661, 18.373], [7.368, 7.478, 16.058], [9.897, 4.117, 19.819], [9.93, 5.751, 23.367], [5.932, 5.75, 21.766], [5.974, 0.499, 23.732], [0.452, 2.255, 19.718], [9.992, 0.418, 19.682], [8.783, 7.502, 23.794], [9.268, 9.014, 14.236], [8.786, 0.508, 23.793], [1.743, 2.445, 18.146], [8.784, 4.0, 23.788], [4.681, 9.246, 23.357], [8.806, 7.026, 17.459], [0.682, 9.244, 21.782], [9.498, 8.877, 18.064], [5.611, 8.554, 16.259], [4.256, 2.335, 17.856], [0.725, 4.003, 23.731], [4.72, 3.932, 19.799], [7.251, 5.667, 18.18], [9.816, 6.938, 19.483], [3.21, 9.248, 21.969], [4.749, 7.679, 14.805], [10.028, 0.327, 16.282], [8.707, 10.421, 13.068], [8.461, 2.252, 21.969], [0.726, 0.501, 23.732], [7.347, 7.501, 22.26], [4.119, 6.149, 18.766], [3.534, 7.499, 23.784], [9.933, 9.25, 23.369], [5.908, 5.679, 19.667], [8.46, 9.253, 21.982], [3.206, 5.75, 21.968], [5.917, 9.368, 19.556], [0.689, 2.25, 21.776], [10.13, 7.229, 15.926], [7.115, 0.489, 20.088], [0.68, 5.754, 21.78], [3.213, 2.248, 21.975], [5.975, 4.006, 23.732], [5.789, 2.21, 19.52], [3.535, 0.497, 23.788], [0.282, 8.994, 19.604], [3.306, 4.563, 16.538], [7.177, 3.967, 20.135], [1.795, 7.452, 20.074], [7.348, 0.502, 22.265], [1.893, 4.005, 20.179], [8.459, 5.752, 21.979], [5.974, 7.496, 23.728], [8.432, 3.951, 18.397], [7.345, 4.003, 22.26], [0.666, 1.931, 16.381], [4.681, 2.249, 23.364], [7.14, 2.376, 18.048], [5.935, 2.256, 21.781], [4.412, 8.644, 18.038], [0.724, 7.502, 23.741], [5.935, 9.245, 21.775], [2.096, 3.999, 22.259], [2.098, 0.498, 22.261], [1.988, 0.81, 20.12], [9.322, 1.676, 13.879], [1.435, 10.443, 13.893], [2.279, 7.527, 16.539], [1.229, 5.56, 15.804], [2.382, 0.826, 16.369], [4.992, 4.449, 13.846], [1.582, 5.66, 18.223], [4.397, 6.489, 13.046], [0.575, 5.665, 19.797], [8.553, 6.957, 14.17], [1.625, 4.751, 11.737], [9.762, 2.401, 17.886], [8.526, 0.424, 17.982], [2.804, 7.537, 18.212], [0.741, 9.195, 15.571], [6.838, 9.502, 17.831], [6.674, 10.343, 13.168], [7.74, 3.808, 13.348], [1.812, 9.343, 18.333], [3.701, 2.79, 15.533]]}, "structure_after_r2SCAN": {"cell_angstrom": [10.5, 10.5, 29.0], "elements": "Si O O O O O O Si O Si O O Si O Si Si O O O O O O O Si O Si Si Si O Si O O Si O Si O O O Si Si O O O O O O Si Si O O O O O O Si Si O O O O O Si Si O O O O Si O Si O Si Hf O O Hf O O Hf Hf Hf O O Hf O O Hf O O O O O O Hf Hf O O Hf O O O O O O O O Hf O O Hf O O Hf Hf O O Hf O O O O O O Hf O Hf O O O Hf O O O Hf Hf Hf Hf O O O O O Hf Hf O O O O Sm O O O Sm Ti Sm O O Sm Ti Sm O O O O Sm", "tags": "111010101010111010011001010101100011111010010110000111001101001101000001211112221112221121212212111211121112221221221211222121111212212121212222111111111111111111111", "positions_angstrom": [[7.125, 7.178, 11.242], [10.123, 3.347, 11.807], [9.874, 9.902, 11.48], [4.388, 4.452, 6.092], [2.488, 10.13, 11.466], [7.135, 4.186, 6.024], [2.048, 2.204, 12.166], [8.097, 5.47, 6.4], [5.858, 3.147, 11.655], [2.338, 1.19, 5.836], [6.293, 1.256, 9.84], [5.652, 2.505, 7.469], [5.036, 7.965, 9.645], [7.434, 5.891, 10.324], [6.126, 3.508, 13.231], [0.326, 8.301, 8.461], [5.397, 10.498, 15.411], [5.387, 7.601, 8.069], [7.51, 8.94, 7.003], [8.094, 1.848, 11.718], [10.193, 5.608, 13.513], [2.685, 3.723, 7.804], [7.8, 0.941, 7.593], [8.93, 2.885, 12.754], [9.202, 10.196, 5.447], [6.955, 2.427, 10.707], [0.176, 9.542, 5.779], [0.953, 6.039, 12.596], [9.549, 5.746, 5.699], [1.183, 3.298, 11.322], [8.573, 7.724, 11.806], [5.148, 8.707, 5.807], [6.307, 1.23, 8.241], [0.181, 9.492, 7.393], [2.763, 10.056, 9.872], [4.437, 6.866, 10.645], [9.678, 8.088, 9.543], [0.609, 7.365, 11.679], [7.394, 4.9, 9.091], [5.132, 10.328, 6.064], [6.547, 6.724, 12.666], [1.743, 5.409, 5.864], [5.978, 4.854, 8.306], [2.084, 6.455, 13.679], [0.517, 6.892, 7.671], [3.024, 1.164, 9.479], [2.431, 0.675, 12.689], [0.481, 6.482, 6.097], [0.49, 7.967, 5.311], [2.345, 2.781, 5.378], [3.814, 0.568, 5.518], [4.145, 9.302, 9.623], [1.602, 9.016, 9.291], [1.395, 3.327, 15.025], [2.765, 4.144, 6.234], [6.256, 7.944, 6.739], [7.696, 3.423, 9.687], [5.943, 2.164, 14.169], [8.501, 5.274, 7.975], [3.995, 0.808, 13.304], [6.557, 0.323, 5.401], [7.849, 10.387, 6.332], [5.516, 0.569, 13.906], [6.488, 8.357, 10.353], [1.267, 0.123, 5.206], [1.265, 2.957, 9.722], [5.297, 0.058, 7.689], [2.272, 2.344, 8.549], [1.971, 1.234, 7.42], [5.749, 4.013, 6.915], [7.004, 6.656, 6.12], [9.934, 8.337, 11.126], [9.801, 2.349, 23.177], [4.492, 0.557, 19.439], [9.354, 5.188, 16.904], [3.079, 4.272, 18.359], [6.584, 7.628, 19.936], [3.403, 4.098, 23.604], [1.96, 7.596, 22.082], [4.551, 5.846, 23.17], [2.883, 0.699, 18.225], [7.224, 7.584, 15.944], [9.777, 4.206, 19.624], [9.799, 5.848, 23.186], [5.801, 5.847, 21.585], [5.843, 0.596, 23.551], [0.338, 2.352, 19.52], [9.863, 0.546, 19.488], [8.651, 7.599, 23.612], [9.313, 9.053, 14.094], [8.654, 0.605, 23.612], [1.655, 2.5, 17.966], [8.652, 4.097, 23.607], [4.55, 9.343, 23.176], [8.675, 7.14, 17.337], [0.55, 9.341, 21.6], [9.355, 8.967, 17.951], [5.476, 8.637, 16.148], [4.162, 2.399, 17.745], [0.594, 4.1, 23.55], [4.61, 4.037, 19.645], [7.141, 5.769, 18.016], [9.703, 7.016, 19.327], [3.078, 9.345, 21.788], [4.641, 7.892, 14.606], [9.984, 0.365, 16.119], [8.769, 10.512, 13.024], [8.33, 2.349, 21.788], [0.594, 0.598, 23.55], [7.216, 7.598, 22.078], [4.038, 6.25, 18.594], [3.402, 7.596, 23.603], [9.801, 9.347, 23.187], [5.809, 5.77, 19.499], [8.329, 9.35, 21.801], [3.075, 5.846, 21.787], [5.783, 9.464, 19.414], [0.557, 2.347, 21.595], [10.035, 7.332, 15.86], [6.983, 0.592, 19.904], [0.549, 5.851, 21.598], [3.081, 2.345, 21.794], [5.844, 4.103, 23.55], [5.671, 2.308, 19.35], [3.403, 0.594, 23.606], [0.174, 9.135, 19.428], [3.237, 4.632, 16.41], [7.067, 4.061, 19.952], [1.689, 7.575, 19.901], [7.217, 0.599, 22.084], [1.771, 4.074, 20.006], [8.328, 5.849, 21.797], [5.842, 7.593, 23.546], [8.313, 4.046, 18.195], [7.214, 4.099, 22.078], [0.596, 1.975, 16.176], [4.549, 2.346, 23.183], [6.993, 2.513, 17.846], [5.803, 2.353, 21.6], [4.25, 8.81, 17.934], [0.593, 7.598, 23.56], [5.804, 9.342, 21.593], [1.965, 4.096, 22.078], [1.966, 0.595, 22.079], [1.842, 0.838, 19.939], [9.34, 1.806, 13.874], [1.408, 10.645, 13.78], [2.298, 7.534, 16.411], [1.102, 5.574, 15.696], [2.332, 0.873, 16.221], [4.991, 4.465, 13.804], [1.487, 5.736, 18.095], [4.276, 6.516, 12.922], [0.439, 5.744, 19.639], [8.448, 6.967, 14.077], [1.626, 4.841, 11.663], [9.68, 2.537, 17.651], [8.374, 0.534, 17.737], [2.708, 7.594, 18.105], [0.831, 9.231, 15.474], [6.697, 9.527, 17.694], [6.726, 10.361, 13.112], [7.752, 3.924, 13.278], [1.64, 9.422, 18.078], [3.694, 2.801, 15.384]]}, "notes_on_the_results": {"known_limit": "Where our DFT code holds a lanthanide's 4f shell in the core, it uses pslibrary's PAW files with an added f projector. That projector was set by agreement with VASP, so a repeat in VASP isn't wholly independent. "}, "run_times": ["melt and quench of 2 cells with the learned potential PET-MAD, 64 runs (165 atoms): 2,816 to 5,030 s each on 4 vCPUs (AMD EPYC, Intel Xeon).", "r²SCAN relaxation in our DFT code, 128 runs (165 atoms): 167 to 1,316 s each on 16 vCPUs (AMD EPYC, Intel Xeon).", "HSE06 single point in our DFT code, 4 runs (165 atoms): 504 to 948 s each on 16 vCPUs (AMD EPYC, Intel Xeon)."]}